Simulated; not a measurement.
{"formula": "Pd7Ag4Au", "space_group": "P-1", "property": "Bader charges", "method": {"name": "r²SCAN, with Bader's analysis of the density", "program": "our DFT code", "known_error": "In our tests on over 100 crystals, our DFT code's and VASP's mean charges of an element differed by 0.01 e in the median, and by about 0.3 e at most, in perchlorates, where our DFT code's match a calculation with all the electrons."}, "notes": ["A Bader charge is not an oxidation state: in a salt it's usually smaller, and in an alloy it also counts how the atoms share the space.", "Our own script averages the atoms' charges, and gives any maximum of the density on a bond between two like atoms of a non-metal or metalloid to those atoms.", "Electrons between the atoms, as in an electride, count as an atom's unless the density has a maximum there.", "The values leave out spin–orbit coupling."], "values": {"mean_charges_e": {"Pd": -0.06, "Ag": 0.14, "Au": -0.18}, "mean_basin_volumes_Å3": {"Pd": 15.9, "Ag": 15.4, "Au": 17.6}}, "structure": {"cell": {"a": 4.88, "b": 5.616, "c": 7.136, "alpha": 90.1, "beta": 103.1, "gamma": 90.06}, "sites": [["Pd", "1a", 0, 0, 0], ["Pd", "2i", 0.2177, 0.5001, 0.6666], ["Pd", "2i", 0.2785, 0.2545, 0.3324], ["Pd", "2i", 0.4982, 0.25, 0.0028], ["Ag", "2i", 0.2223, 0.9992, 0.6691], ["Ag", "2i", 0.2832, 0.7506, 0.3346], ["Au", "1c", 0, 0.5, 0]], "relaxed_in": "r²SCAN", "starting_structure": "a calculated one from the Alexandria database"}, "ground_state": {"method": "r²SCAN", "program": "our DFT code", "energy_above_hull_meV_per_atom": 16, "magnetic_order": "none"}, "run_times": {"this_property": ["Our DFT code, r²SCAN single point with Bader charges (12 atoms, 480 k-points): 60 s on 16 vCPUs (Intel Xeon)."]}}